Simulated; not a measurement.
{"formula": "Mg3HgO4", "space_group": "Pmn2_1", "property": "electronic permittivity and Born charges", "method": {"name": "HSE06 perturbation theory, with the ions held, on the structure from r²SCAN", "program": "dft", "known_error": "In our tests of HSE06 on 19 crystals without moments, the electronic permittivity was typically 2% from the measured one, and at worst 35% too low."}, "notes": ["The indices and the reflectance, at normal incidence, hold well below the gap and above the vibrations, and the polarisability is by Clausius and Mossotti's relation. A single permittivity is a mean over directions, and the single index and the reflectance follow from the mean electronic permittivity. The principal indices are listed lowest first, and the birefringence is their spread.", "Tensors have x along a and y in the plane of a and b, and a Born tensor is that of the atom at its site's listed position, with a row for each direction of the field. An element's sites are numbered in the structure's order.", "The structure's stability wasn't tested in HSE06.", "The values leave out spin–orbit coupling.", "The remaining notes are on the crystal's structure and ground state.", "The gap in r²SCAN is typically 20 to 30% too narrow, by our tests."], "caution": "Some of these results are doubtful; see the notes after them.", "values": {"electronic_permittivity": 3.52, "refractive_index": 1.88, "principal_refractive_indices": [1.849, 1.871, 1.906], "birefringence": 0.057, "reflectance_below_the_gap": 0.093, "electronic_polarisability_Å3_per_formula_unit": 11.4, "electronic_permittivity_tensor": [[3.5, 0, 0], [0, 3.42, 0], [0, 0, 3.63]], "born_charges_e": [{"site": "Mg1", "mean": 1.85, "tensor": [[2.01, 0, 0], [0, 1.65, -0.15], [0, 0.3, 1.88]]}, {"site": "Mg2", "mean": 1.92, "tensor": [[1.83, -0.13, -0.24], [0.31, 2.01, 0.06], [0.24, -0.18, 1.91]]}, {"site": "Hg", "mean": 2.33, "tensor": [[2.26, 0, 0], [0, 2.21, -0.01], [0, -0.03, 2.5]]}, {"site": "O1", "mean": -1.97, "tensor": [[-1.77, 0, 0], [0, -2.23, 0.19], [0, 0.06, -1.92]]}, {"site": "O2", "mean": -2.0, "tensor": [[-1.78, 0, 0], [0, -1.72, -0.01], [0, 0.01, -2.5]]}, {"site": "O3", "mean": -2.02, "tensor": [[-2.19, 0.29, -0.15], [0.04, -1.97, 0.11], [-0.1, 0.03, -1.9]]}]}, "structure": {"cell": {"a": 6.709, "b": 5.802, "c": 5.372}, "sites": [["Mg", "2a", 0, 0.1748, 0], ["Mg", "4b", 0.2488, 0.6645, 0.9991], ["Hg", "2a", 0, 0.8349, 0.4976], ["O", "2a", 0, 0.2065, 0.3661], ["O", "2a", 0, 0.8409, 0.9268], ["O", "4b", 0.225, 0.3499, 0.8647]], "relaxed_in": "r²SCAN", "starting_structure": "a calculated one from the Alexandria database"}, "ground_state": {"method": "r²SCAN", "program": "dft", "energy_above_hull_meV_per_atom": 128, "magnetic_order": "none"}, "notes_on_the_results": {"notes": ["Those differ slightly, which adds to the error of any difference between the runs, and can by itself fail a check.", "The field's k-mesh was a little too coarse. So HSE06's response is corrected by two thirds of the change that r²SCAN shows from that mesh to a converged one, since HSE06's electronic permittivity changed by about that share in our tests. Uncorrected, the mean electronic permittivity is 3.48."]}, "run_times": {"this_property": ["HSE06 single point (16 atoms, 24 k-points): 17 s on 16 vCPUs (Intel Xeon).", "HSE06 DFPT permittivity and Born charges with their ground state (16 atoms, 24 k-points): 9.9 min on 16 vCPUs (Intel Xeon).", "r²SCAN DFPT permittivity and Born charges with their ground state (16 atoms, 24 k-points): 65 s on 16 vCPUs (Intel Xeon).", "r²SCAN DFPT permittivity and Born charges with their ground state (16 atoms, 72 k-points, further k-points of its own for the field's response): 66 s on 16 vCPUs (AMD EPYC).", "Together these used 3.3 vCPU-hours."]}}